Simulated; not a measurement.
{"fragment": "CHOH", "formula": "CH2O", "face": "Ru(0001)", "about": "Part of a network of reactions for the thermal atomic layer deposition of Ru on itself. The slab was cut from the crystal at rev-vdW-DF2's lattice (a = 2.711, c = 4.276 Å), and is 6.4 Å thick, with its lowest 50% of atoms held. In rev-vdW-DF2's tests of this slab with Cl, CO and an adatom, a finer k-mesh than the energies' moved an energy of adsorption by up to 0.01 eV (0.5%), a wider cell (where the site was the same) by 0.01 eV (0.6%), and more held layers by 0.07 eV (3.3%), where the percentages are of those energies' mean size.", "method": "Plane-wave PAW DFT. rev-vdW-DF2 made the structures and vibrations, from starts that learned potentials proposed, and r²SCAN+rVV10, optB88-vdW and RPBE are single points on those structures. optB88-vdW is close kin to rev-vdW-DF2, so their agreement shows little, and RPBE has no dispersion, so it binds large fragments too weakly. A star marks what is adsorbed. Each fragment is alone in its cell on a clean face, where a film that grows is crowded and rough. Energies are electronic, with no zero-point energy unless they say so. The slab is Ru64, with its lowest 32 atoms held, in a cell of 1.02 nm² by 22.5 Å, with a dipole correction. Its k-mesh is 2×2 shifted for structures and 3×3 shifted for energies, which are extrapolated from a Gaussian smearing of 0.2 eV. Each energy had a search for lower electronic states. rev-vdW-DF2's also tested for a magnet, and the other methods have spin only where it found one. Free molecules and solids were relaxed in rev-vdW-DF2 too, in cells and meshes of their own, and each method has one cutoff for them and the slab. Atoms count as bonded within 1.22 times the sum of their covalent radii plus 0.1 Å, and hollows of different stacking aren't told apart. Wavenumbers are with the slab held still, so by the reduced mass the stretch of a bond to one of its atoms is too low, by up to about half where that atom is much the lighter.", "search": "The learned potential PET-MAD relaxed 40 starts, which were made by docking it at random sites. It then tried 16 changes to the lowest. Another learned potential relaxed 96 more starts. DFT relaxed 4 of the proposed structures.", "known_errors": ["Against 9 binding energies of H, O and small molecules on Ru, Rh and Ir, derived from measurements, the mean absolute error was 0.33 eV (29% of the mean size) in rev-vdW-DF2, 0.49 (43%) in r²SCAN+rVV10, 0.33 (29%) in optB88-vdW and 0.29 (25%) in RPBE. In rev-vdW-DF2, all of them were too strong. RPBE's error is mostly that of NH₃ and two alkanes, which it binds too weakly or not at all. In rev-vdW-DF2, 7 differences between them of over 0.2 eV (0.61 on average) were 25% off, and 100% had the right sign. So rev-vdW-DF2 missed our pass mark (0.2 eV and 25%, with differences under 50% off and 85% right in sign). Trends between faces are barely tested. No measured case had a halogen, a precursor or a large ligand, or was on Mo or a compound.", "A random 75 early fragments were searched again, about three times as hard and from another seed. In rev-vdW-DF2 that found a state over 0.1 eV lower (3% of a mean formation energy) in 6 of them, by at most 0.8 eV. The larger ones among them had had about 50 to 65 starts on PET-MAD, where later ones have 112."], "first_starts_that_became_something_else_on_PET-MAD": {"COH* + H*": 7}, "formation_energy_eV": {"reaction": "CH4(g) + H2O(g) → CHOH* + 2 H2(g)", "rev-vdW-DF2": 1.15, "r²SCAN+rVV10": 1.19, "optB88-vdW": 1.17, "RPBE": 1.98, "range": "0.83 eV, 60% of their mean size (0.04 eV without RPBE)", "signs": "agree"}, "in_rev-vdW-DF2": {"bonded": "C to 2 Ru; O to 1 Ru", "bonds_to_the_slab_Å": {"C1–Ru(s)": [2.06, 2.08], "O3–Ru(s)": [2.21]}, "own_bonds_Å": {"C1–H2": 1.1, "C1–O3": 1.48, "O3–H4": 0.98}, "bader_charge_e": -0.39, "bader_charges_e": {"C1": 0.0, "H2": 0.05, "O3": -1.01, "H4": 0.56}, "work_function_eV": {"clean": 5.3, "with_it": 4.88}, "d_band_centre_of_the_bonded_atoms_when_clean_eV": -1.46, "largest_move_of_a_slab_atom_Å": 0.09, "wavenumbers_cm-1": "173 188 329 376 503 553 615 775 1085 1205 2932 3504", "poses_and_their_eV_above_it_on_the_structures_mesh": [["C to 2 Ru; O to 1 Ru", 0.0], ["C to 3 Ru; H to 1 Ru", 0.09], ["C to 1 Ru", 0.21]], "structure_Å": "C1 0.00 0.00 1.61; H2 0.59 0.32 2.48; O3 -1.22 -0.67 2.10; H4 -0.96 -1.51 2.55; Ru(s) 0.95 -1.04 0.09; Ru(s) -0.43 1.32 0.08; Ru(s) -1.83 -1.07 0.02"}, "doubts": ["Some of these results are doubtful; see the notes after them."], "notes_on_the_results": {"doubts": ["In DFT 1 of its 4 starts didn't stay whole, and the lowest of those became COH* + H*, so this minimum may be a high and short-lived one, whose energy is no guide to how strongly the face binds it."]}, "run_times": ["a search for a fragment's poses with the learned potential PET-MAD (68 atoms): 105 s on 16 vCPUs (AMD EPYC).", "relaxations with a learned potential, and not DFT (68 atoms): 23 s on one shared H100.", "rev-vdW-DF2 relaxation of a slab, 5 runs (64 to 68 atoms): 29 to 111 s each on 16 vCPUs (AMD EPYC).", "rev-vdW-DF2 single point on a slab, with a search for lower electronic states, 4 runs (64 to 68 atoms): 16 to 310 s each on 16 vCPUs (AMD EPYC).", "r²SCAN+rVV10 single point on a slab, with a search for lower electronic states, 2 runs (64 to 68 atoms): 124 to 130 s each on 16 vCPUs (AMD EPYC).", "optB88-vdW single point on a slab, with a search for lower electronic states, 2 runs (64 to 68 atoms): 32 to 40 s each on 16 vCPUs (AMD EPYC).", "RPBE single point on a slab, with a search for lower electronic states, 2 runs (64 to 68 atoms): 24 to 29 s each on 16 vCPUs (AMD EPYC).", "rev-vdW-DF2 force constants of an adsorbate by finite differences in the DFT code (68 atoms): 244 s on 16 vCPUs (AMD EPYC)."]}